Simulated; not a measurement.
{"property": "formation energy and charge levels of a defect in a 2D semiconductor or insulator", "host": "monolayer MoS₂ (2H) under 2% biaxial compression", "formula": "MoS2", "defect": "Re on a site of Mo", "symbol": "Re_Mo", "series": ["Atoms on a site of Mo, in monolayer MoS₂ under 2% biaxial compression, with what is put in changing", "Re_Mo in monolayer MoS₂, with the biaxial strain changing"], "method": "Plane-wave PAW DFT in our DFT code, on a free-standing monolayer that repeats only in its plane, with no symmetry and no vibrations. r²SCAN+rVV10 made 53 rough relaxations in a cell of 48 sites at one k-point, from different sites, remade bonds, random moves and net spins, and from the lowest neutral shapes among 120 relaxations in the learned potential PET-MAD and in another. r²SCAN+rVV10 relaxed the lowest few at each charge in the main cell of 108 sites at Γ, and HSE06, which has no dispersion here, relaxed the lowest few of those, and each charge's shape at the next. r²SCAN+rVV10 also tried HSE06's lowest. rev-vdW-DF2 relaxed only r²SCAN+rVV10's lowest, or failing that HSE06's. Each of these three functionals has its own lattice, which is strained and held. Forces were brought under 0.025 eV/Å. The charges from −2 to +2 were tried. The screened hybrid is a single point on HSE06's structure. It is r²SCAN with a share of exact exchange that follows the sheet's calculated screening, from 6% at short range to 100% at long range. Spin–orbit coupling is only in the values that name it, which are single points with any moment along the normal. Each listed charge's lowest state in the main cell was tested by our DFT code's search for lower electronic states. A charged cell is corrected to a lone defect by our own form of the dielectric-slab correction (after Komsa and others, Phys. Rev. X 4, 031044), with r²SCAN+rVV10's static polarisabilities and the far atoms' potentials.", "lab_check_and_known_error": "This kind missed its lab check for levels, sites and ionisation energies, and passed it for the type of doping. The levels were measured by tunnelling in Mo and W dichalcogenides on substrates, while these sheets are free, and are themselves uncertain by 0.1 to 0.35 eV. With spin–orbit shifts added, HSE06's one-electron levels missed 21 measured depths by 0.30 eV on average (14% of the gap, against a mark of 10%), mostly by being shallower, and ordered 87% of clearly different pairs rightly. Its charge transition levels missed 12 by 0.29 eV (15%), the screened hybrid's by 0.27 (14%), and both ordered only 55% rightly. HSE06 had the measured type of doping in 24 of 26 cases, and the site, shape or spin in 10 of 14, some of them measured on thicker crystals, and two hosts' ionisation energies missed by 3% on average. Before doubtful measurements were set aside those were 25 of 29, 10 of 15 and, for three hosts, 6%. No formation energy was checked against a measurement. In r²SCAN+rVV10, and mostly in Mo and W dichalcogenides, a cell about twice as large moved formation energies and levels by 0.02 eV on average (under 1% of the mean energy or gap), though a shallow carrier's can move by 0.2. In that functional VASP repeated 49 formation energies to 0.02 eV on average (0.7% of their mean size), and 99 levels to under 0.01 eV (0.3% of the gap). In 59 cases from across this kind, a search with three times the starts found an HSE06 state that was over 0.1 eV lower (4% of a typical gap) at 10 of 195 charges, by up to 0.85 eV, though at none in a Mo or W dichalcogenide.", "definitions": "A defect counts as named while its guests stay near their sites and no other atom leaves its own by most of a bond. Other defects of the same atoms, such as swaps, weren't searched in full. Charge transition levels are thermodynamic, between the lowest shapes and spins found at each charge, and include the weakly screened energy of charging a sheet in vacuum. Of the band gaps, only the screened hybrid's and G₀W₀'s have that energy too, so a level just beyond another method's edge (a negative depth) can be inside a free sheet's gap. The screened hybrid's depths can be a few tenths of an eV too large, as its gap is mostly wider than G₀W₀'s and lacks spin–orbit coupling. A substrate or a dielectric would narrow the gap, and make donors and acceptors shallower. A carrier spreads over the cell if its mean weight on the outer half of the atoms is over 60% of that on all. A charge that is only such a carrier isn't counted, and a method that doesn't hold a charge has no value for its levels. A defect that is positive at mid-gap acts as a donor, and one that is negative as an acceptor, while a neutral one may still be a deep trap. There two charges are given where a level lies within 0.1 eV, and a neutral defect's spread carrier counts as given up. The screening length is 2π times the in-plane polarisability. One-electron levels are Kohn–Sham eigenvalues above that method's valence band, aligned by the far atoms with no charge correction. They're among the ten bands on either side of the last filled one, less those that spread over the cell. Without spin or spin–orbit coupling each holds two electrons. HSE06's solid reservoirs have r²SCAN+rVV10's cells, which are scaled to its own minimum unless they hold layers, chains or molecules. In a limit that is rich in one of the host's elements, the monolayer sets the other's, and no further compound is considered. A method in which the monolayer is unstable against its elements has no such limits. Heights count from the bent sheet, and nearest atoms are in Å from the defect's middle, with z along the normal. Moments are Hirshfeld's. A small v is a vacancy.", "notes": ["HSE06 suits metals poorly, so its formation energies that rest on metallic Re are less sure, though the levels don't rest on that. In HSE06, r²SCAN+rVV10 and rev-vdW-DF2 that metal has a cohesion of about 6.8, 8.0 and 8.1 eV an atom.", "At the charge +2, r²SCAN+rVV10 didn't hold a further hole at the defect.", "At the charge -2, r²SCAN+rVV10 didn't hold a further electron at the defect.", "In HSE06 the charge -1 is stable over less than 0.15 eV, which is within the method's error."], "host_values": {"lattice_constants_Å": {"HSE06": [3.087], "r²SCAN+rVV10": [3.109], "rev-vdW-DF2": [3.107]}, "bonds_in_HSE06_Å": {"Mo–S": [2.37]}, "band_gap_eV": {"HSE06": 2.5, "screened hybrid": 3.01, "r²SCAN+rVV10": 2.03, "rev-vdW-DF2": 1.81, "r²SCAN+rVV10 with spin–orbit coupling": 1.92}, "valence_band_from_the_vacuum_eV": {"HSE06": -6.28, "screened hybrid": -6.58, "r²SCAN+rVV10": -6.1, "rev-vdW-DF2": -6.07, "r²SCAN+rVV10 with spin–orbit coupling": -6.03}, "static_screening_length_in_r²SCAN+rVV10_Å": 41.1, "formation_energy_eV_per_formula_unit": {"HSE06": -2.88, "r²SCAN+rVV10": -2.73, "rev-vdW-DF2": -2.64}}, "formation_energy_when_neutral_eV": {"from hcp Re and bcc Mo": {"HSE06": 1.95, "r²SCAN+rVV10": 2.0, "rev-vdW-DF2": 1.94}, "on the two limits": "They are lower bounds, since a guest's own compounds with the host's elements may form first, which can raise them by several eV.", "Mo-rich, with Re from hcp Re": {"HSE06": 1.95, "r²SCAN+rVV10": 2.0, "rev-vdW-DF2": 1.94}, "S-rich, with Re from hcp Re": {"HSE06": -0.93, "r²SCAN+rVV10": -0.73, "rev-vdW-DF2": -0.7}}, "charge_with_the_Fermi_level_at_mid_gap": {"HSE06": "+1", "screened hybrid": "+1", "r²SCAN+rVV10": "+1", "rev-vdW-DF2": "+1"}, "charges_stable_within_the_gap": {"HSE06": [1, 0, -1], "screened hybrid": [1, 0, -1]}, "charge_transition_levels": [{"transition": "(+1/0)", "from_the_vacuum_eV": {"HSE06": -4.62, "screened hybrid": -4.64, "r²SCAN+rVV10": -4.7, "rev-vdW-DF2": -4.78, "r²SCAN+rVV10 with spin–orbit coupling": -4.71}, "above_the_valence_band_eV": {"HSE06": 1.66, "screened hybrid": 1.93, "r²SCAN+rVV10": 1.4, "rev-vdW-DF2": 1.29, "r²SCAN+rVV10 with spin–orbit coupling": 1.32}, "below_the_conduction_band_eV": {"HSE06": 0.84, "screened hybrid": 1.08, "r²SCAN+rVV10": 0.62, "rev-vdW-DF2": 0.52, "r²SCAN+rVV10 with spin–orbit coupling": 0.61}}, {"transition": "(0/-1)", "from_the_vacuum_eV": {"HSE06": -3.82, "screened hybrid": -3.85, "r²SCAN+rVV10": -3.93, "rev-vdW-DF2": -4.08, "r²SCAN+rVV10 with spin–orbit coupling": -3.94}, "above_the_valence_band_eV": {"HSE06": 2.46, "screened hybrid": 2.72, "r²SCAN+rVV10": 2.17, "rev-vdW-DF2": 1.99, "r²SCAN+rVV10 with spin–orbit coupling": 2.09}, "below_the_conduction_band_eV": {"HSE06": 0.04, "screened hybrid": 0.29, "r²SCAN+rVV10": -0.14, "rev-vdW-DF2": -0.18, "r²SCAN+rVV10 with spin–orbit coupling": -0.17}}], "agreement_of_the_methods": "HSE06, r²SCAN+rVV10 and rev-vdW-DF2 agree on the sign of the formation energy from the elements, and span 0.06 eV, or 3% of the largest. HSE06, screened hybrid, r²SCAN+rVV10 and rev-vdW-DF2 agree on its charge at mid-gap. From the vacuum, the 4 functionals' (+1/0) levels span 0.16 eV, or 6% of HSE06's gap. From the vacuum, the 4 functionals' (0/-1) levels span 0.26 eV, or 10% of HSE06's gap.", "states": [{"charge": 1, "method": "HSE06", "net_spin_μB": 0, "structure": "One Re lies on a site of Mo, with 6 S at 2.36 Å and 6 Mo at 3.08 Å.", "Bader_charges_e": ["Re +1.01"], "one_electron_levels_in_the_gap_eV": {"HSE06": ["2.30: empty, 52% on Mo, 31% on S, 17% on Re", "2.38 (×2): empty, 49% on S, 39% on Mo, 12% on Re"], "r²SCAN+rVV10 with spin–orbit coupling": ["1.74 (×4): empty", "1.90 (×2): empty"]}, "charge_correction_eV": 0.79, "nearest_atoms": ["Re 0.00 0.00 0.00", "S 0.00 1.77 1.56", "S 0.00 1.77 -1.56", "S 1.53 -0.88 -1.56", "S -1.53 -0.88 1.56", "S -1.53 -0.88 -1.56", "S 1.53 -0.88 1.56", "Mo -1.54 2.67 0.00", "Mo 1.54 2.67 0.00", "Mo -3.08 0.00 0.00", "Mo -1.54 -2.67 0.00", "Mo 1.54 -2.67 0.00", "Mo 3.08 0.00 0.00"]}, {"charge": 0, "method": "HSE06", "net_spin_μB": 1, "structure": "One Re lies 0.13 Å sideways from a site of Mo, with 6 S at 2.34 (×2) and 2.38 (×4) Å and 6 Mo at 2.98 (×2), 3.07 (×2) and 3.25 (×2) Å.", "largest_moments_μB": ["Re 0.42", "Mo 0.16", "Mo 0.15", "Mo 0.05"], "Bader_charges_e": ["Re +1.02"], "one_electron_levels_in_the_gap_eV": {"HSE06": ["1.54: up, filled, 38% on Mo, 37% on S, 26% on Re", "2.40: down, empty, 46% on Mo, 45% on S, 9% on Re"], "r²SCAN+rVV10 with spin–orbit coupling": ["1.51: filled", "1.83: empty"]}, "nearest_atoms": ["Re 0.00 0.00 0.00", "S -0.14 1.81 1.54", "S -0.14 1.81 -1.54", "S -1.63 -0.78 1.54", "S -1.63 -0.78 -1.54", "S 1.47 -0.85 1.60", "S 1.47 -0.85 -1.60", "Mo 1.45 -2.60 0.00", "Mo 2.98 0.05 0.00", "Mo 1.42 2.72 0.00", "Mo -1.65 -2.59 0.00", "Mo -1.71 2.76 0.00", "Mo -3.25 0.10 0.00"]}, {"charge": -1, "method": "HSE06", "net_spin_μB": 0, "structure": "One Re lies 0.27 Å sideways from a site of Mo, with 6 S at 2.32 (×2) and 2.40 (×4) Å and 6 Mo at 2.86 (×2), 3.06 (×2) and 3.41 (×2) Å.", "Bader_charges_e": ["Re +0.97"], "one_electron_levels_in_the_gap_eV": {"HSE06": ["0.15: filled, 61% on Mo, 30% on S, 9% on Re", "1.62: filled, 37% on Mo, 37% on S, 26% on Re"], "r²SCAN+rVV10 with spin–orbit coupling": ["0.10 (×2): filled", "1.53 (×2): filled"]}, "charge_correction_eV": 0.79, "nearest_atoms": ["Re 0.00 0.00 0.00", "S -1.73 -0.67 1.51", "S -1.73 -0.67 -1.51", "S -0.29 1.84 1.51", "S -0.29 1.84 -1.51", "S 1.40 -0.81 1.66", "S 1.40 -0.81 -1.66", "Mo 1.35 -2.52 0.00", "Mo 2.86 0.09 0.00", "Mo 1.29 2.77 0.00", "Mo -1.76 -2.51 0.00", "Mo -3.40 0.19 0.00", "Mo -1.87 2.85 0.00"], "next_states_found": [{"higher_by_eV": {"HSE06": 0.18}, "net_spin_μB": 2, "structure": "One Re lies 0.16 Å sideways from a site of Mo, with 6 S at 2.35 (×4) and 2.40 (×2) Å and 6 Mo at 2.96 (×2), 3.08, 3.11 and 3.29 (×2) Å."}, {"higher_by_eV": {"HSE06": 0.21}, "net_spin_μB": 0, "structure": "One Re lies 0.17 Å sideways from a site of Mo, with 6 S at 2.35 (×4) and 2.40 (×2) Å and 6 Mo at 2.95 (×2), 3.08, 3.10 and 3.30 (×2) Å. Its moments are opposed (a broken-symmetry state), so this isn't a true gap between multiplets."}]}], "run_times": ["r²SCAN+rVV10 single point in our DFT code (48 atoms): 12 s on 4 vCPUs (AMD EPYC).", "r²SCAN+rVV10 rough relaxations of the search, up to eight in turn, in our DFT code, 14 runs (48 atoms): 54 to 4,520 s each on 4 vCPUs (AMD EPYC, Intel Xeon).", "relaxations with a learned potential, and not DFT (48 atoms): 4 s on one shared H100.", "relaxations with the learned potential PET-MAD, and not DFT (48 atoms): 98 s on 16 vCPUs (Intel Xeon).", "r²SCAN+rVV10 single point in our DFT code, 5 runs (108 atoms): 25 to 118 s each on 16 vCPUs (AMD EPYC, Intel Xeon).", "r²SCAN+rVV10 relaxation in our DFT code, 7 runs (108 atoms): 53 to 182 s each on 16 vCPUs (AMD EPYC, Intel Xeon).", "HSE06 single point in our DFT code (108 atoms): 11 s on one H200.", "HSE06 relaxation in our DFT code, 8 runs (108 atoms): 11 to 35 s each on one H100.", "HSE06 search for a lower electronic state in our DFT code, 3 runs (108 atoms): 27 to 55 s each on one H100.", "r²SCAN+rVV10 search for a lower electronic state in our DFT code, 3 runs (108 atoms): 240 to 710 s each on 16 vCPUs (Intel Xeon).", "screened hybrid single point in our DFT code (108 atoms): 22 s on one H200.", "screened hybrid single point with a search for a lower electronic state in our DFT code, 3 runs (108 atoms): 30 to 67 s each on one H100.", "rev-vdW-DF2 single point in our DFT code (108 atoms): 20 s on 16 vCPUs (AMD EPYC).", "rev-vdW-DF2 relaxation with a search for a lower electronic state in our DFT code, 3 runs (108 atoms): 142 to 210 s each on 16 vCPUs (Intel Xeon).", "r²SCAN+rVV10 spin–orbit single point in our DFT code (108 atoms): 13 s on one H200.", "r²SCAN+rVV10 spin–orbit single point with a search for a lower electronic state in our DFT code, 3 runs (108 atoms): 16 to 28 s each on one H100."]}